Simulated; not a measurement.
{"formula": "Ca2ZnGe", "space_group": "P2_1/m", "property": "relaxed structure and formation energy", "method": {"name": "r²SCAN", "program": "dft", "known_error": "On alloys and other crystals with few anions or none in our tests, it missed measured formation enthalpies by 0.05 eV per atom and volumes by 1.5% on average. Its competing phases and elements may have used any of our builds. Put on one zero, their energies agreed within 0.13 meV per atom in nine of ten, but about one magnetic run in fifty ended in another state."}, "notes": ["A learned potential took the relaxation's first steps, and DFT finished it. No distortion of lower symmetry was looked for, except any that an order of spins or orbitals brings, so the crystal may be unstable against one.", "The hull is built from a list of measured and predicted phases of these elements, in the same method. Most of those were relaxed by a learned potential and then loosely by DFT, which in a few left the potential's cell as it was.", "A label such as Ca1 counts that element's sites, in the structure's order.", "The formation energy is relative to fcc Ca, hcp Zn and diamond Ge.", "Our list of phases has no other structure of this formula, so none was compared."], "caution": "Some of these results are doubtful; see the notes after them.", "values": {"formation_energy_eV_per_atom": -0.566, "energy_above_hull_meV_per_atom": 32, "cohesive_energy_eV_per_atom": 2.94, "band_gap_eV": 0.0, "states_at_fermi_level_per_eV_per_atom": 0.07, "unenhanced_sommerfeld_coefficient_mJ_per_K2_per_mol_of_atoms": 0.16, "density_g_per_cm3": 3.63, "volume_Å3_per_atom": 24.97, "magnetic_order": "none", "dimensions_of_bonding": 3, "is_polar": false, "nearest_neighbours_Å": {"Zn–Ge": 2.66, "Ca–Zn": 3.07}, "neighbours": {"Ca1": "3 Zn (2 at 3.07 and 1 at 3.15 Å), 4 Ge (2 at 3.09, 1 at 3.20 and 1 at 3.22 Å) and 4 Ca (2 at 3.81 and 2 at 3.82 Å)", "Ca2": "4 Zn (2 at 3.08, 1 at 3.14 and 1 at 3.37 Å), 3 Ge (2 at 3.09 and 1 at 3.15 Å) and 6 Ca (2 at 3.82, 2 at 3.86 and 2 at 3.88 Å)", "Zn": "2 Ge at 2.66 Å (108° apart) and 7 Ca at 3.07 to 3.37 Å", "Ge": "2 Zn at 2.66 Å (108° apart) and 7 Ca at 3.09 to 3.22 Å"}, "lowest_mixture_of_other_formulas": [{"formula": "Ca2Ge", "space_group": "Pnma", "share_of_atoms": 0.5, "formation_energy_eV_per_atom": -0.723, "structure_is_from": "the Materials Project"}, {"formula": "CaZn2", "space_group": "Imma", "share_of_atoms": 0.25, "formation_energy_eV_per_atom": -0.318, "structure_is_from": "the Materials Project"}, {"formula": "CaZnGe", "space_group": "P6_3/mmc", "share_of_atoms": 0.25, "formation_energy_eV_per_atom": -0.624, "structure_is_from": "the Materials Project"}], "energy_above_that_mixture_meV_per_atom": 32}, "structure": {"cell": {"a": 6.08, "b": 4.31, "c": 8.097, "beta": 109.71}, "sites": [["Ca", "2e", 0.2055, 0.25, 0.4232], ["Ca", "2e", 0.2183, 0.25, 0.9322], ["Zn", "2e", 0.6294, 0.25, 0.7789], ["Ge", "2e", 0.6432, 0.25, 0.2872]], "relaxed_in": "r²SCAN", "before_relaxation": {"source": "a calculated one from the Alexandria database", "space_group": "P2_1/m", "cell": {"a": 6.099, "b": 4.378, "c": 8.067, "beta": 109.53}, "sites": [["Ca", "2e", 0.2043, 0.25, 0.4241], ["Ca", "2e", 0.2176, 0.25, 0.9313], ["Zn", "2e", 0.6342, 0.25, 0.7801], ["Ge", "2e", 0.6448, 0.25, 0.2873]]}}, "notes_on_the_results": {"notes": ["The states at the Fermi level are averaged over about 0.1 eV. Its bands overlap so little that this average may be what gives it most of them, so they and the Sommerfeld coefficient are only rough.", "The relaxed crystal is itself among the listed phases, one from Alexandria.", "No moments survive from a start with parallel spins.", "It has no gap, as the valence and conduction bands overlap, by at least 0.06 eV.", "Its bands, in r²SCAN, touch or overlap only slightly, and that functional can close a real gap."]}, "run_times": {"relaxation_and_ground_state": ["The learned potential PET-MAD, first guess at the structure, which DFT may not use (8 atoms): 18 s on 4 vCPUs (AMD EPYC).", "r²SCAN single point, 3 runs (8 atoms): from 11 s (168 k-points, light settings) to 23 s (168 k-points, spin-polarised, light settings) on 4 vCPUs (AMD EPYC), summing to 49 s.", "r²SCAN single point (8 atoms, 480 k-points): 11 s on 16 vCPUs (AMD EPYC).", "r²SCAN relaxation (8 atoms, 200 k-points, 6 steps): 13 s on 16 vCPUs (AMD EPYC).", "r²SCAN single point with band energies, 2 runs (8 atoms, 240 k-points): 12 s (bands at 326 k-points) and 25 s (bands at 1,044 k-points) on 16 vCPUs (AMD EPYC).", "r²SCAN single point with band energies, 2 runs (8 atoms, 240 k-points): 16 s (bands at 10 k-points) and 21 s (bands at 30 k-points) on 4 vCPUs (AMD EPYC).", "Together these used 23 vCPU-minutes."]}}